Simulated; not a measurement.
{"formula": "LaAgO3", "space_group": "R-3c", "property": "plasma frequency and Fermi velocity", "method": {"name": "r²SCAN", "program": "The DFT code and BoltzTraP2 26.3.1", "known_error": "In our tests on 28 metals, its plasma frequencies missed the measured ones by 13% in the median and were mostly too high, most of all in the magnets Fe and FeSn, at 1.7 and 2.6 times the measured."}, "notes": ["BoltzTraP2 interpolated the bands from 13266 irreducible k-points. The sums over the Fermi surface are at 300 K, without spin–orbit coupling. The plasma frequency is Drude's, unscreened. All electrons are taken to have one mean free path λ, which isn't calculated. Correlations that make electrons heavier are left out.", "These are the figures of the magnetic order that is given, and can change much with that order.", "The remaining notes are on the crystal's structure and ground state.", "Without a U, r²SCAN can turn an insulating oxide or halide with moments into a metal.", "r²SCAN can give a metal moments that are too large, or that the real one lacks, and can choose the wrong order."], "caution": "The crystal's structure or ground state is in some doubt; see the notes after the results.", "structure": {"cell": {"a": 5.878, "c": 13.51}, "sites": [["Ag", "6b", 0, 0, 0], ["La", "6a", 0, 0, 0.25], ["O", "18e", 0.4049, 0, 0.25]], "relaxed_in": "r²SCAN", "starting_structure": "a calculated one from the Materials Project"}, "values": {"plasma_frequency_eV": 2.24, "rms_fermi_velocity_1e5_m_per_s": 3.93, "resistivity_times_mean_free_path_1e-16_ohm_m2": 42.5, "lowest_plasma_frequency_eV": 1.98, "highest_plasma_frequency_eV": 2.36, "resistivity_times_mean_free_path_along_best_axis_1e-16_ohm_m2": 39.6, "resistivity_times_mean_free_path_along_worst_axis_1e-16_ohm_m2": 49.7}, "ground_state": {"method": "r²SCAN", "program": "dft", "energy_above_hull_meV_per_atom": 121, "magnetic_order": "antiferromagnetic", "kind_of_order_is_decided_in_this_method": false}, "notes_on_the_results": {"notes": ["The plasma frequency is 2.36 eV in the ab plane and 1.98 along c, with a root mean square of 2.24. On their own k-mesh, these sums have 0.17 states per eV and atom at the Fermi level.", "The resistivity times λ is 39.6 × 10⁻¹⁶ Ω m² in the ab plane and 49.7 along c, with a harmonic mean of 42.5.", "The remaining notes are on the crystal's structure and ground state.", "The crystal's relaxation began in space group R3c with 10 atoms in the primitive cell, and ended within 0.03 Å of the higher symmetry of space group R-3c.", "The crystal lies 121 meV per atom above another structure of this formula, one built by analogy with a form of LaAuO₃, in space group Pbcm.", "The magnetic order is undecided, since the lowest states are too close to rank with confidence."]}, "run_times": {"this_property": ["r²SCAN single point with band energies, 33 runs (10 atoms, 9×9×9 k-mesh, spin-polarised): from 30 s (bands at 90 k-points) to 67 s (bands at 884 k-points) on 16 vCPUs (AMD EPYC), summing to 28 min.", "BoltzTraP2, band interpolation and Boltzmann transport, 4 runs (10 atoms, 8 bands): from 7 s (90 irreducible k-points) to 30 s (2,036 irreducible k-points) on 4 vCPUs (AMD EPYC), summing to 53 s.", "BoltzTraP2, band interpolation and Boltzmann transport, 2 runs (10 atoms, 8 bands): 2.0 min (6,001 irreducible k-points) and 14 min (13,266 irreducible k-points) on 32 vCPUs (AMD EPYC).", "Together these used 16 vCPU-hours."]}}